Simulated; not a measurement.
{"formula": "Mn3Co3Ga2", "space_group": "Pmmm", "property": "electric field gradients and quadrupole couplings", "method": {"name": "r²SCAN", "program": "dft", "known_error": "In our tests on 74 crystals, none a known magnet or with a U, 83 quadrupole couplings lay typically 10% from the measured ones, but small ones can be far off, and in four salts with nearly degenerate d orbitals Fe's Mössbauer splittings were mostly 1.6 to 3 times too large."}, "notes": ["The gradients are for atoms at rest. Vzz is the tensor's principal value of largest size. A coupling is the size of eQVzz/h, for the isotope's tabulated quadrupole moment Q (Stone, IAEA, INDC(NDS)-0833, 2021). A site's number counts its element's sites in the structure's order.", "The gradients are those of the magnetic state, whose order, uneven filling of the orbitals or slight distortion can give a site a gradient or an asymmetry that the structure's symmetry forbids. Where it makes a site's atoms differ, the largest is given. An NQR line leaves out the hyperfine field of that order, which would split it.", "The remaining notes are on the crystal's structure and ground state.", "r²SCAN puts the magnetic metals Cr, Fe and Co too low in energy beside many of their compounds, so one that has been made can seem unstable, most of all where that element is among its competing phases.", "r²SCAN can give a metal moments that are too large, or that the real one lacks, and can choose the wrong order.", "r²SCAN's large moments on Mn made several metals' volumes over 5% too large in our tests."], "caution": "The crystal's structure or ground state is in some doubt; see the notes after the results.", "structure": {"cell": {"a": 3.832, "b": 3.508, "c": 7.598}, "sites": [["Mn", "1a", 0, 0, 0], ["Mn", "2s", 0.5, 0, 0.2618], ["Co", "1c", 0, 0, 0.5], ["Co", "1f", 0.5, 0.5, 0], ["Co", "1h", 0.5, 0.5, 0.5], ["Ga", "2r", 0, 0.5, 0.2572]], "relaxed_in": "r²SCAN", "starting_structure": "a calculated one from the Alexandria database"}, "values": {"sites": {"Mn1": {"Vzz_1e21_V_per_m2": -4.73, "asymmetry": 0.08, "isotope": "55Mn", "quadrupole_coupling_size_MHz": 37.8, "highest_NQR_line_MHz": 11.3}, "Mn2": {"Vzz_1e21_V_per_m2": -4.1, "asymmetry": 0.06, "isotope": "55Mn", "quadrupole_coupling_size_MHz": 32.7, "highest_NQR_line_MHz": 9.8}, "Co1": {"Vzz_1e21_V_per_m2": 1.75, "asymmetry": 0.61, "isotope": "59Co", "quadrupole_coupling_size_MHz": 17.8, "highest_NQR_line_MHz": 3.66}, "Co2": {"Vzz_1e21_V_per_m2": 0.68, "asymmetry": 0.64, "isotope": "59Co", "quadrupole_coupling_size_MHz": 6.88, "highest_NQR_line_MHz": 1.41}, "Co3": {"Vzz_1e21_V_per_m2": 1.57, "asymmetry": 0.14, "isotope": "59Co", "quadrupole_coupling_size_MHz": 16.0, "highest_NQR_line_MHz": 3.41}, "Ga": {"Vzz_1e21_V_per_m2": 0.91, "asymmetry": 0.27, "Vzz_axis": "along c", "isotope": "69Ga", "quadrupole_coupling_size_MHz": 3.78, "highest_NQR_line_MHz": 1.91}}}, "ground_state": {"method": "r²SCAN", "program": "dft", "energy_above_hull_meV_per_atom": 41, "magnetic_order": "ferromagnetic", "kind_of_order_is_decided_in_this_method": false}, "notes_on_the_results": {"notes": ["By Löwdin's projections, Ga's p orbital along the axis of Vzz holds 0.98 electrons, and the two across it 0.97 each on average. These counts move charge from anions to cations, so they compare only between sites with like neighbours, and to about 0.03 electron. In our tests an imbalance of under 0.2 electron followed the gradient poorly.", "At Mn1, Mn2, Co1, Co2 and Co3, a coarser mesh of k-points may change the gradient by up to a quarter, or by 0.04 × 10²¹ V/m² where it is small.", "The remaining notes are on the crystal's structure and ground state.", "The crystal's relaxation moved far from the starting structure.", "The magnetic order is undecided, since the lowest states are too close to rank with confidence."]}, "run_times": {"this_property": ["r²SCAN single point with electric field gradients, 2 runs (8 atoms, spin-polarised): 52 s (1,716 k-points) and 1.7 min (3,808 k-points) on 16 vCPUs (AMD EPYC).", "r²SCAN single point (8 atoms, 900 k-points, spin-polarised): 41 s on 16 vCPUs (AMD EPYC).", "Together these used 52 vCPU-minutes."]}}